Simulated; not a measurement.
{"molecule": "VI3", "what": "The cross section and rate for the ionisation of vanadium triiodide by electrons, with its polarisability, in the gas", "formula": "I3V", "about": "Each species is calculated as one molecule in vacuum, in its lowest form found. Molecules are chosen to fill series, and some have never been made.", "series": ["The ions of MI3, in the gas", "The ions of VX3, in the gas", "The ions of VIₙ, in the gas"], "method": {"structure": "The lowest form found of the neutral, a triplet, from starts that the learned potential OrbMol-v2 proposed. It was relaxed in ωB97X-D3(BJ), in PySCF.", "cross_section": "The binary-encounter-Bethe (BEB) model of Kim and Rudd (Phys. Rev. A 50, 3954), a formula with no fitted constant, on the binding and kinetic energies of Hartree–Fock orbitals from PySCF 2.15.1. Those are in def2-TZVP. The level with the largest share (55%) of the orbital that ωB97X-D3(BJ)'s ion lacks is moved to ωB97M-V's vertical ionisation energy, as is any that lies above that, and the others keep Hartree–Fock's energies, which are often too deep. The rates depend strongly on those levels, so they're rougher than the peak. It's the total over all the ions that a collision gives, but leaves out excitation followed by autoionisation. Orbitals of like energies are listed together. Atoms beyond Ne have that basis uncontracted, and SBKJC core potentials, after Huo and Kim (Chem. Phys. Lett. 319, 576). Ionisation from those cores is left out.", "on_G₀W₀'s_levels": "The same sum, on ωB97X-D3(BJ)'s orbitals in that basis, with their binding energies from PySCF's G₀W₀ (density-fitted, by analytic continuation), and with no level moved. Each estimates a band of the photoelectron spectrum, without spin–orbit coupling, though beyond about 20 eV a real band often breaks up into satellites. Levels that DFT puts deeper than 40 eV only keep DFT's energies, and are marked so. A level's make-up is Löwdin's, in the free atoms' orbitals. Each spin has levels of its own, which only roughly stand for the ion's multiplets.", "dipole_and_polarisability": "ωB97M-V without its VV10 term, in PySCF, with all electrons in x2c-TZVPPall and diffuse functions. The polarisability is the electronic part alone, from the dipole in small static fields."}, "checks_against_measurements": ["On 1 measured peak cross section of a transition metal's compound, BEB on Hartree–Fock's levels is off by 0.30 Å² (2.0%), but that is too few to judge. BEB on G₀W₀'s levels is off by 9.7%.", "The rates, and the cross sections away from the peak, aren't checked.", "On 23 measured first photoelectron bands of transition metals' compounds (mostly closed shells), G₀W₀ is off by a mean of 0.25 eV (2.6%) and at most 0.7 eV, which passes the limit of 5% that was set beforehand. Their deeper levels aren't checked.", "On 16 measured polarisabilities (of hydrides, halides, three metallocenes and OsO4), ωB97M-V is off by a mean of 0.31 Å³ (3.6%), which passes the limit of 6% that was set beforehand, as do its trends. It had no case like this one, so this counts as unchecked."], "doubts": ["Some of these results are doubtful; see the notes after them."], "vertical_ionisation_energy_eV": {"ωB97M-V": 8.89, "PBE0-D3(BJ)": 8.45, "r²SCAN-D4": 7.99, "B2GP-PLYP-D3(BJ)": 8.01, "CCSD(T)": 8.13}, "Hartree–Fock_orbitals_[binding_eV,kinetic_eV,electrons]": [[9.9, 13.7, 1], [10.1, 13.8, 1], [10.3, 18.6, 1], [10.8, 14.3, 3], [11.0, 18.8, 1], [11.1, 12.9, 3], [11.2, 14.0, 2], [11.7, 23.0, 1], [11.9, 20.1, 2], [12.2, 31.1, 1], [12.8, 17.7, 1], [13.0, 15.0, 1], [17.7, 127.8, 2, "moved to the ionisation energy"], [24.5, 11.7, 5], [24.9, 10.4, 1], [55.5, 75.0, 1], [57.2, 74.6, 2], [61.7, 75.5, 2], [63.0, 75.6, 1], [89.9, 41.1, 1], [94.5, 41.3, 1]], "BEB_cross_section_Å²": {"10 eV": 0.0765, "12 eV": 1.46, "15 eV": 5.27, "20 eV": 10.2, "30 eV": 15.5, "50 eV": 18.5, "70 eV": 18.3, "100 eV": 17.0, "200 eV": 12.6, "500 eV": 7.1, "1000 eV": 4.24}, "its_peak": {"eV": 56, "Å²": 18.6}, "BEB_rate_coefficient_for_Maxwellian_electrons_m³_per_s": {"kT = 2 eV": {"value": 8e-16, "with_the_methods'_highest_and_lowest_ionisation_energies": [8e-16, 8.7e-16]}, "kT = 3 eV": {"value": 6.3e-15, "with_the_methods'_highest_and_lowest_ionisation_energies": [6.3e-15, 6.5e-15]}, "kT = 5 eV": {"value": 3.7e-14, "with_the_methods'_highest_and_lowest_ionisation_energies": [3.7e-14, 3.8e-14]}, "kT = 10 eV": {"value": 1.6e-13, "with_the_methods'_highest_and_lowest_ionisation_energies": [1.6e-13, 1.7e-13]}}, "on_G₀W₀'s_levels": {"G₀W₀_levels_[binding_eV,kinetic_eV,electrons,make-up]": [[9.1, 43.0, 1, "84% I 5p"], [9.6, 14.0, 2, "100% I 5p"], [10.0, 55.0, 1, "56% I 5p, 37% V 3d"], [10.2, 15.1, 2, "92% I 5p"], [10.5, 18.7, 1, "87% I 5p"], [10.6, 13.8, 3, "95% I 5p"], [10.6, 14.2, 2, "94% I 5p"], [10.6, 31.3, 1, "81% I 5p"], [11.1, 26.6, 2, "80% I 5p"], [11.1, 99.8, 1, "83% V 3d"], [11.3, 39.6, 1, "65% I 5p, 32% V 3d"], [11.4, 34.4, 1, "66% I 5p, 23% V 3d"], [12.1, 16.0, 1, "79% I 5p"], [12.1, 66.0, 1, "49% V 3d, 42% I 5p"], [21.1, 11.7, 5, "93% I 5s"], [21.4, 10.8, 1, "86% I 5s"], [48.5, 74.2, 1, "100% V 3p", "DFT's"], [49.8, 73.8, 2, "99% V 3p", "DFT's"], [51.9, 74.6, 3, "99% V 3p", "DFT's"], [77.2, 40.7, 1, "99% V 3s", "DFT's"], [79.5, 40.9, 1, "99% V 3s", "DFT's"]], "BEB_cross_section_Å²": {"10 eV": 0.139, "12 eV": 2.14, "15 eV": 6.12, "20 eV": 11.0, "30 eV": 16.6, "50 eV": 19.6, "70 eV": 19.5, "100 eV": 18.0, "200 eV": 13.4, "500 eV": 7.55, "1000 eV": 4.5}, "its_peak": {"eV": 57, "Å²": 19.7}, "BEB_rate_coefficient_for_Maxwellian_electrons_m³_per_s": {"kT = 2 eV": 1e-15, "kT = 3 eV": 7.4e-15, "kT = 5 eV": 4.1e-14, "kT = 10 eV": 1.8e-13}, "agreement": "Its first level, at 9.15 eV, is 2% above ωB97M-V's vertical ionisation energy without its spin–orbit shift. Its peak is 6% above that on Hartree–Fock's levels, and its rate at kT = 3 eV is 18% above theirs."}, "in_ωB97M-V": {"dipole_moment_D": 0.33, "mean_polarisability_Å³": "It has no value, since the dipole didn't change linearly with the field."}, "atoms_in_ωB97X-D3(BJ)_Å": "V 0.000 0.000 0.000; I -0.533 -0.196 -2.427; I 1.771 1.552 0.799; I -1.277 -1.422 1.600", "notes_on_the_results": {"doubts": ["ωB97M-V is 0.76 eV from CCSD(T) for the vertical ionisation energy, so the main value is unsure.", "CCSD(T) is unsure, since its triples move it by 0.93 eV for the vertical ionisation energy.", "In B2GP-PLYP-D3(BJ), VI3 slid away from the electronic state that it started in.", "In ωB97M-V, VI3⁺ at the neutral's structure is a mixture of spins (⟨S²⟩ is 0.97, against 0.75 for a pure doublet), and no energy is corrected for that."]}, "run_times": ["ωB97X-D3(BJ) relaxations of a neutral species, with its vibrations, and its single points in four functionals and with spin–orbit coupling, and its ions at that structure, its Hartree–Fock orbitals and its dipole in small fields, in PySCF (4 atoms): 1,636 s on 8 vCPUs (AMD EPYC).", "ωB97X-D3(BJ) single points of a neutral and its cation, with the neutral's Hartree–Fock orbitals and G0W0 levels, in PySCF (4 atoms): 221 s on 8 vCPUs (AMD EPYC)."]}